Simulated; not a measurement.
{"material": "β-Al₀.₇₅Ga₁.₂₅O₃/β-Al₀.₅Ga₁.₅O₃ on β-Al₀.₅Ga₁.₅O₃(001)", "family": "junctions of β-Ga₂O₃'s alloys", "design": {"substrate": "beta-Al0.5Ga1.5O3", "face": "001", "first": "beta-Al0.75Ga1.25O3", "second": "beta-Al0.5Ga1.5O3"}, "junction": "β-Al₀.₇₅Ga₁.₂₅O₃/β-Al₀.₅Ga₁.₅O₃ on β-Al₀.₅Ga₁.₅O₃(001)", "structure": "β-gallia", "substrate": "β-Al₀.₅Ga₁.₅O₃", "face": "(001)", "method": {"program": "dft", "version": "0.2.0 for most permittivities and relaxations of superlattices", "settings": "PAW at 520 eV. Each layer is relaxed in r²SCAN as a strained bulk crystal. Its band edges are those of a dielectric-dependent hybrid, which is PBE0 with its share of exact exchange set once to the inverse of the layer's electronic permittivity in r²SCAN. r²SCAN adds the shifts from a finer k-mesh and from spin–orbit coupling. The potentials at the atoms of an r²SCAN superlattice line up the two layers, whose middles are held while the interfaces relax, and the barriers are the mean of its two interfaces'."}, "check_against_measurements": {"summary": "The barrier for electrons was compared with 10 measured junctions of β-(Al,Ga)₂O₃ on β-Ga₂O₃ (Bhuiyan et al., 2020, 2021 and 2023; Wakabayashi et al., 2018), each a valence offset from photoemission plus measured gaps, with up to 52% Al, which was rounded to eighths. Its mean error was 0.07 eV in a value and 0.12 eV in a change between two junctions, but nine of the ten come from one laboratory and are uncertain by 0.15 to 0.2 eV, and four are on (100), which isn't offered here since its calculated value depends by up to 0.2 eV on where the alloy's cell is cut. The barrier for holes, on which the type of alignment rests, failed its check, and the face's effect, alloys with In or more Al, other substrates and the gaps are unchecked.", "properties": {"barrier for electrons": {"bar": "met", "least_change_taken_as_resolved": "0.2 eV"}}, "failed": {"barrier for holes": "an error in a change of 0.133 eV, against a bar of 0.06 and 0.125 for predicting no change"}}, "warnings": "An alloy is one small ordered cell, the interfaces are undoped, and the atoms don't vibrate. Whether a layer could be grown, or would relax its strain, separate or take another structure, is untested.", "definitions": "The barrier for electrons is the second layer's conduction edge less the first's, and that for holes is the first's valence edge less the second's. Of the four methods, the last is the result, and the only one that the check against measurements speaks of. The substrate only sets the lattice in the plane. Strain is positive under tension, against a lattice that in an alloy is interpolated linearly between calculated ones.", "barriers_from_the_first_layer_into_the_second_eV": {"r²SCAN": {"electrons": -0.211, "holes": -0.021}, "HSE06": {"electrons": -0.202, "holes": -0.03}, "dielectric-dependent hybrid": {"electrons": -0.235, "holes": -0.086}, "that hybrid with spin–orbit coupling": {"electrons": -0.235, "holes": -0.086}}, "calculated_alignment": "between straddling and staggered, as one barrier is under 0.1 eV", "layers": [{"material": "β-Al₀.₇₅Ga₁.₂₅O₃", "is_an_ordered_model_of_an_alloy": true, "strains_along_the_cell_vectors_in_the_plane_percent": [0.46, 0.53], "principal_strains_in_the_plane_percent": [0.46, 0.53], "strain_along_the_growth_percent": -0.39, "mean_bonds_A": {"Al–O": 1.941, "Ga–O": 1.992, "Ga–O in tetrahedra": 1.846}, "electronic_permittivity_r2scan": 3.45, "share_of_exact_exchange": 0.289, "orbitals_of_the_edges_r2scan": {"valence": {"O 2p": 0.98, "Ga 4p": 0.008}, "conduction": {"O 2s": 0.308, "O 2p": 0.051, "Al 3s": 0.133, "Ga 4s": 0.497, "Ga 4p": 0.009}}, "gap_eV": {"r²SCAN": 3.602, "HSE06": 4.733, "dielectric-dependent hybrid": 5.868, "that hybrid with spin–orbit coupling": 5.868}, "structure_before_relaxing_A": {"symbols": ["O", "O", "O", "O", "O", "O", "O", "O", "O", "O", "O", "O", "Al", "Al", "Al", "Ga", "Ga", "Ga", "Ga", "Ga"], "cell": [[12.142, 0.0, 0.0], [0.0, 3.007, 0.0], [-1.374317, 0.0, 5.553356]], "positions": [[1.852255, 0.0, 0.610869], [7.923255, 1.5035, 0.610869], [5.669233, 0.0, 1.427213], [11.740233, 1.5035, 1.427213], [9.440858, 0.0, 2.426817], [3.369858, 1.5035, 2.426817], [1.326826, 0.0, 3.12654], [7.397826, 1.5035, 3.12654], [5.098451, 0.0, 4.126144], [-0.972549, 1.5035, 4.126144], [8.915428, 0.0, 4.942487], [2.844428, 1.5035, 4.942487], [7.582185, 0.0, 1.743754], [1.511185, 1.5035, 1.743754], [3.185499, 0.0, 3.809603], [9.256499, 1.5035, 3.809603], [10.767485, 0.0, 1.138438], [4.696485, 1.5035, 1.138438], [0.000198, 0.0, 4.414918], [6.071198, 1.5035, 4.414918]]}, "structure_after_relaxing_A": {"symbols": ["O", "O", "O", "O", "O", "O", "O", "O", "O", "O", "O", "O", "Al", "Al", "Al", "Ga", "Ga", "Ga", "Ga", "Ga"], "cell": [[12.142, 0.0, 0.0], [0.0, 3.007, 0.0], [-1.412011, 0.0, 5.548099]], "positions": [[1.831925, 0.0, 0.666479], [7.848498, 1.5035, 0.6295], [5.698442, 0.0, 1.426345], [11.814676, 1.5035, 1.457883], [9.376279, 0.0, 2.38338], [3.325556, 1.5035, 2.425727], [1.358662, 0.0, 3.124], [7.354118, 1.5035, 3.086882], [4.99525, 0.0, 4.095665], [-0.993959, 1.5035, 4.121655], [8.884372, 0.0, 4.957716], [2.838871, 1.5035, 4.893411], [7.539575, 0.0, 1.734055], [1.515917, 1.5035, 1.772174], [3.167516, 0.0, 3.784011], [9.234691, 1.5035, 3.797207], [10.79502, 0.0, 1.169947], [4.683179, 1.5035, 1.129076], [0.017679, 0.0, 4.430088], [6.013619, 1.5035, 4.395783]]}}, {"material": "β-Al₀.₅Ga₁.₅O₃", "is_an_ordered_model_of_an_alloy": true, "strains_along_the_cell_vectors_in_the_plane_percent": [0.0, 0.0], "principal_strains_in_the_plane_percent": [0.0, 0.0], "strain_along_the_growth_percent": -0.04, "mean_bonds_A": {"Al–O": 1.941, "Ga–O": 1.989, "Ga–O in tetrahedra": 1.843}, "electronic_permittivity_r2scan": 3.56, "share_of_exact_exchange": 0.281, "orbitals_of_the_edges_r2scan": {"valence": {"O 2p": 0.984, "Ga 3d": 0.011}, "conduction": {"O 2s": 0.307, "O 2p": 0.046, "Al 3s": 0.075, "Ga 4s": 0.56, "Ga 4p": 0.012}}, "gap_eV": {"r²SCAN": 3.371, "HSE06": 4.501, "dielectric-dependent hybrid": 5.546, "that hybrid with spin–orbit coupling": 5.547}, "structure_before_relaxing_A": {"symbols": ["O", "O", "O", "O", "O", "O", "O", "O", "O", "O", "O", "O", "Al", "Ga", "Al", "Ga", "Ga", "Ga", "Ga", "Ga"], "cell": [[12.142, 0.0, 0.0], [0.0, 3.007, 0.0], [-1.381025, 0.0, 5.593022]], "positions": [[1.851517, 0.0, 0.615232], [7.922517, 1.5035, 0.615232], [5.667508, 0.0, 1.437407], [11.738508, 1.5035, 1.437407], [9.437926, 0.0, 2.44415], [3.366926, 1.5035, 2.44415], [1.323049, 0.0, 3.148871], [7.394049, 1.5035, 3.148871], [5.093466, 0.0, 4.155615], [-0.977534, 1.5035, 4.155615], [8.909457, 0.0, 4.977789], [2.838457, 1.5035, 4.977789], [7.580078, 0.0, 1.756209], [1.509078, 1.5035, 1.756209], [3.180897, 0.0, 3.836813], [9.251897, 1.5035, 3.836813], [10.76611, 0.0, 1.146569], [4.69511, 1.5035, 1.146569], [-0.005135, 0.0, 4.446452], [6.065865, 1.5035, 4.446452]]}, "structure_after_relaxing_A": {"symbols": ["O", "O", "O", "O", "O", "O", "O", "O", "O", "O", "O", "O", "Al", "Ga", "Al", "Ga", "Ga", "Ga", "Ga", "Ga"], "cell": [[12.142, 0.0, 0.0], [0.0, 3.007, 0.0], [-1.398956, 0.0, 5.590977]], "positions": [[1.877135, 0.0, 0.618716], [7.864359, 1.5035, 0.645407], [5.711244, -0.0, 1.439078], [11.747509, 1.5035, 1.44477], [9.363548, 0.0, 2.403462], [3.390356, 1.5035, 2.484016], [1.379497, -0.0, 3.187515], [7.352688, 1.5035, 3.106961], [5.0318, 0.0, 4.151899], [-1.004464, 1.5035, 4.146208], [8.865909, -0.0, 4.972262], [2.878685, 1.5035, 4.94557], [7.536525, -0.0, 1.753501], [1.518086, 1.5035, 1.78047], [3.20652, 0.0, 3.837476], [9.224958, 1.5035, 3.810507], [10.737857, 0.0, 1.147074], [4.699772, 1.5035, 1.14132], [0.005188, -0.0, 4.443904], [6.043272, 1.5035, 4.449657]]}}], "superlattice": {"thicknesses_A": {"β-Al₀.₅Ga₁.₅O₃": 14.0, "β-Al₀.₇₅Ga₁.₂₅O₃": 13.9}, "atoms_held": [1, 4, 7, 10, 13, 16, 19, 21, 23, 25, 26, 28, 31, 34, 37, 39, 41, 44, 46, 48, 51, 53, 54, 56, 58, 60, 63, 66, 69, 72, 75, 78, 80, 82, 85, 88, 91, 93, 95, 98], "structure_before_relaxing_A": {"symbols": ["O", "O", "O", "O", "O", "O", "O", "O", "O", "O", "O", "O", "O", "O", "O", "O", "O", "O", "O", "O", "O", "O", "O", "O", "O", "O", "O", "O", "O", "O", "Al", "Al", "Al", "Ga", "Ga", "Ga", "Al", "Al", "Ga", "Ga", "Ga", "Ga", "Ga", "Ga", "Ga", "Ga", "Ga", "Ga", "Ga", "Ga", "O", "O", "O", "O", "O", "O", "O", "O", "O", "O", "O", "O", "O", "O", "O", "O", "O", "O", "O", "O", "O", "O", "O", "O", "O", "O", "O", "O", "O", "O", "Al", "Al", "Al", "Al", "Al", "Al", "Al", "Ga", "Ga", "Ga", "Ga", "Ga", "Ga", "Ga", "Ga", "Ga", "Ga", "Ga", "Ga", "Ga"], "cell": [[12.142, 0.0, 0.0], [0.0, 3.007, 0.0], [5.114582, 0.0, 27.84769]], "positions": [[1.877135, 0.0, 0.618716], [12.620179, 0.0, 6.209693], [11.221223, 0.0, 11.80067], [7.864359, 1.5035, 0.645407], [6.465403, 1.5035, 6.236384], [5.066447, 1.5035, 11.827361], [5.711244, 0.0, 1.439078], [4.312288, 0.0, 7.030055], [2.913332, 0.0, 12.621032], [11.747509, 1.5035, 1.44477], [10.348553, 1.5035, 7.035747], [8.949597, 1.5035, 12.626724], [9.363548, 0.0, 2.403462], [7.964592, 0.0, 7.994439], [6.565636, 0.0, 13.585416], [3.390356, 1.5035, 2.484016], [1.9914, 1.5035, 8.074993], [12.734444, 1.5035, 13.66597], [1.379497, 0.0, 3.187515], [12.122541, 0.0, 8.778492], [7.352688, 1.5035, 3.106961], [5.953732, 1.5035, 8.697938], [5.0318, 0.0, 4.151899], [3.632844, 0.0, 9.742876], [11.137536, 1.5035, 4.146208], [9.73858, 1.5035, 9.737185], [8.865909, 0.0, 4.972262], [7.466953, 0.0, 10.563239], [2.878685, 1.5035, 4.94557], [13.621729, 1.5035, 10.536547], [7.536525, 0.0, 1.753501], [6.137569, 0.0, 7.344478], [4.738613, 0.0, 12.935455], [1.518086, 1.5035, 1.78047], [12.26113, 1.5035, 7.371447], [10.862174, 1.5035, 12.962424], [3.20652, 0.0, 3.837476], [1.807564, 0.0, 9.428453], [9.224958, 1.5035, 3.810507], [7.826002, 1.5035, 9.401484], [10.737857, 0.0, 1.147074], [9.338901, 0.0, 6.738051], [7.939945, 0.0, 12.329028], [4.699772, 1.5035, 1.14132], [3.300816, 1.5035, 6.732297], [14.04386, 1.5035, 12.323274], [12.147188, 0.0, 4.443904], [10.748232, 0.0, 10.034881], [6.043272, 1.5035, 4.449657], [4.644316, 1.5035, 10.040634], [9.77053, 0.0, 17.417971], [8.358519, 0.0, 22.96607], [3.645103, 1.5035, 17.380992], [14.375092, 1.5035, 22.929091], [13.637047, 0.0, 18.177837], [12.225036, 0.0, 23.725936], [7.611281, 1.5035, 18.209375], [6.19927, 1.5035, 23.757474], [5.172884, 0.0, 19.134872], [15.902873, 0.0, 24.682971], [11.264161, 1.5035, 19.177219], [9.85215, 1.5035, 24.725318], [10.709278, 0.0, 14.327393], [9.297267, 0.0, 19.875492], [7.885256, 0.0, 25.423591], [4.562734, 1.5035, 14.290275], [15.292723, 1.5035, 19.838374], [13.880712, 1.5035, 25.386473], [14.345866, 0.0, 15.299058], [12.933855, 0.0, 20.847157], [11.521844, 0.0, 26.395256], [8.356657, 1.5035, 15.325048], [6.944646, 1.5035, 20.873147], [5.532635, 1.5035, 26.421246], [6.092988, 0.0, 16.161109], [4.680977, 0.0, 21.709208], [15.410966, 0.0, 27.257307], [12.189487, 1.5035, 16.096804], [10.777476, 1.5035, 21.644903], [9.365465, 1.5035, 27.193002], [15.47818, 0.0, 18.485547], [14.066169, 0.0, 24.033646], [9.454522, 1.5035, 18.523666], [8.042511, 1.5035, 24.071765], [12.518132, 0.0, 14.987404], [11.106121, 0.0, 20.535503], [9.69411, 0.0, 26.083602], [6.443307, 1.5035, 15.0006], [5.031296, 1.5035, 20.548699], [15.761285, 1.5035, 26.096798], [6.591625, 0.0, 17.921439], [5.179614, 0.0, 23.469538], [12.621784, 1.5035, 17.880568], [11.209773, 1.5035, 23.428667], [9.368295, 0.0, 15.633481], [7.956284, 0.0, 21.18158], [6.544273, 0.0, 26.729679], [3.222235, 1.5035, 15.599176], [13.952224, 1.5035, 21.147275], [12.540213, 1.5035, 26.695374]]}, "structure_after_relaxing_A": {"symbols": ["O", "O", "O", "O", "O", "O", "O", "O", "O", "O", "O", "O", "O", "O", "O", "O", "O", "O", "O", "O", "O", "O", "O", "O", "O", "O", "O", "O", "O", "O", "Al", "Al", "Al", "Ga", "Ga", "Ga", "Al", "Al", "Ga", "Ga", "Ga", "Ga", "Ga", "Ga", "Ga", "Ga", "Ga", "Ga", "Ga", "Ga", "O", "O", "O", "O", "O", "O", "O", "O", "O", "O", "O", "O", "O", "O", "O", "O", "O", "O", "O", "O", "O", "O", "O", "O", "O", "O", "O", "O", "O", "O", "Al", "Al", "Al", "Al", "Al", "Al", "Al", "Ga", "Ga", "Ga", "Ga", "Ga", "Ga", "Ga", "Ga", "Ga", "Ga", "Ga", "Ga", "Ga"], "cell": [[12.142, 0.0, 0.0], [0.0, 3.007, 0.0], [5.114582, 0.0, 27.84769]], "positions": [[1.887905, 0.0, 0.623002], [12.620179, 0.0, 6.209693], [11.216964, 0.0, 11.796735], [7.855466, 1.5035, 0.645532], [6.465403, 1.5035, 6.236384], [5.070287, 1.5035, 11.824847], [5.706825, 0.0, 1.435903], [4.312288, 0.0, 7.030055], [2.917044, 0.0, 12.615937], [11.753832, 1.5035, 1.456061], [10.348553, 1.5035, 7.035747], [8.944341, 1.5035, 12.613514], [9.362097, -0.0, 2.404945], [7.964592, 0.0, 7.994439], [6.565328, 0.0, 13.584447], [3.39182, 1.5035, 2.487205], [1.9914, 1.5035, 8.074993], [12.728209, 1.5035, 13.650108], [1.381212, -0.0, 3.189346], [12.122541, 0.0, 8.778492], [7.350991, 1.5035, 3.106185], [5.953732, 1.5035, 8.697938], [5.032391, 0.0, 4.151902], [3.632844, 0.0, 9.742876], [11.136751, 1.5035, 4.146957], [9.73858, 1.5035, 9.737185], [8.865909, 0.0, 4.972262], [7.463646, 0.0, 10.55948], [2.878685, 1.5035, 4.94557], [13.622207, 1.5035, 10.533384], [7.533027, -0.0, 1.754721], [6.137569, 0.0, 7.344478], [4.744193, 0.0, 12.933033], [1.521935, 1.5035, 1.783361], [12.26113, 1.5035, 7.371447], [10.850552, 1.5035, 12.955268], [3.207378, -0.0, 3.839944], [1.807564, 0.0, 9.428453], [9.223836, 1.5035, 3.812268], [7.826002, 1.5035, 9.401484], [10.744945, -0.0, 1.159148], [9.338901, 0.0, 6.738051], [7.935319, 0.0, 12.326185], [4.694942, 1.5035, 1.140378], [3.300816, 1.5035, 6.732297], [14.045935, 1.5035, 12.318413], [12.147188, 0.0, 4.443904], [10.74696, 0.0, 10.033226], [6.043272, 1.5035, 4.449657], [4.644793, 1.5035, 10.039998], [9.765176, -0.0, 17.419329], [8.358519, 0.0, 22.96607], [3.650964, 1.5035, 17.38602], [14.375092, 1.5035, 22.929091], [13.637047, 0.0, 18.177837], [12.22337, 0.0, 23.724408], [7.611281, 1.5035, 18.209375], [6.199756, 1.5035, 23.764905], [5.172884, 0.0, 19.134872], [15.900597, 0.0, 24.680615], [11.264161, 1.5035, 19.177219], [9.85651, 1.5035, 24.729226], [10.713901, -0.0, 14.360123], [9.297267, 0.0, 19.875492], [7.890744, 0.0, 25.421005], [4.559227, 1.5035, 14.285581], [15.292723, 1.5035, 19.838374], [13.875095, 1.5035, 25.382382], [14.361217, -0.0, 15.309962], [12.933855, 0.0, 20.847157], [11.532473, -0.0, 26.402427], [8.349443, 1.5035, 15.314385], [6.944646, 1.5035, 20.873147], [5.518995, 1.5035, 26.424812], [6.091556, 0.0, 16.159206], [4.680977, 0.0, 21.709208], [15.385355, 0.0, 27.244067], [12.201324, 1.5035, 16.10095], [10.777476, 1.5035, 21.644903], [9.382495, 1.5035, 27.200397], [15.47818, 0.0, 18.485547], [14.060937, 0.0, 24.030633], [9.454522, 1.5035, 18.523666], [8.048901, 1.5035, 24.070364], [12.538622, 0.0, 14.995362], [11.106121, 0.0, 20.535503], [9.703389, -0.0, 26.092093], [6.435534, 1.5035, 14.995327], [5.031296, 1.5035, 20.548699], [15.750248, 1.5035, 26.087347], [6.590231, 0.0, 17.919874], [5.179614, 0.0, 23.469538], [12.623601, 1.5035, 17.882469], [11.209773, 1.5035, 23.428667], [9.353207, -0.0, 15.638647], [7.956284, 0.0, 21.18158], [6.53628, 0.0, 26.702812], [3.231266, 1.5035, 15.603644], [13.952224, 1.5035, 21.147275], [12.548226, 1.5035, 26.708387]]}}, "run_times": ["r²SCAN relaxation of a strained layer in the DFT code, 2 runs (20 atoms): 17 to 29 s each on 16 vCPUs (AMD EPYC).", "r²SCAN bands and permittivity of a strained layer in the DFT code, 2 runs (20 atoms): 65 to 79 s each on 16 vCPUs (AMD EPYC).", "r²SCAN, HSE06, dielectric-dependent hybrid and spin–orbit levels of a strained layer in the DFT code, 2 runs (20 atoms): 54 to 119 s each on 16 vCPUs (AMD EPYC, Intel Xeon).", "r²SCAN relaxation of the superlattice (100 atoms): 226 s on 16 vCPUs (Intel Xeon)."]}